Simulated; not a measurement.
{"formula": "BiGa2OF7", "space_group": "Imm2", "property": "a calculation that gave no result", "of": {"calculation": "a search for hops in a learned potential", "settings": {"ion": "Ga", "by": "interstitial"}}, "method": {"name": "a search for hops in a learned potential, for the crystal as relaxed in r²SCAN", "program": "UPET 0.3.1, and the DFT code"}, "notes": ["The remaining notes are on the crystal's structure and ground state.", "With spin–orbit coupling a gap in r²SCAN is usually too narrow, so it needn't be nearer the real one than the gap without."], "structure": {"cell": {"a": 5.9, "b": 7.218, "c": 7.317}, "sites": [["Bi", "2a", 0, 0, 0], ["Ga", "4c", 0.2466, 0, 0.4572], ["O", "2a", 0, 0, 0.2912], ["F", "2a", 0, 0, 0.6398], ["F", "2b", 0, 0.5, 0.1263], ["F", "2b", 0, 0.5, 0.7893], ["F", "8e", 0.2498, 0.2396, 0.9799]], "relaxed_in": "r²SCAN", "starting_structure": "a calculated one, made by putting other elements into a structure from the Materials Project or the Crystallography Open Database and relaxing it with the learned potential PET-OMat"}, "ground_state": {"method": "r²SCAN", "program": "dft", "energy_above_hull_meV_per_atom": 66, "magnetic_order": "none"}, "notes_on_the_results": {"notes": ["No barrier is given for interstitial Ga, since the search in the learned potential failed to reach the saddle of a hop that may decide the barrier, and a second search, in PET-OMat, gave no sound path either. So DFT had no sound path to calculate. The search ran in the learned potential PET-MAD, in a supercell of 88 atoms that repeats every 11.8 Å, with the crystal's lattice held. The interstitial and its saddles were then relaxed again in a cell of 264 atoms (14.4 Å), whose energies are given. The potential has no notion of charge. The interstitial can rest in several forms. Form A is at (0.49, 0.01, 0.92), with 6 F at 2.34 to 2.63 Å, 2 Bi at 3.16 to 3.59 Å and 2 O at 3.27 to 3.49 Å. Form B, which is 0.30 eV higher, is at (0.29, 0.10, 0.67), with 4 F at 1.90 to 2.16 Å and 1 Ga at 2.32 Å (1 atom of F has moved 1.2 Å). Energies are counted from the interstitial's lowest form. The interstitial's lowest hops are one from form B to form B, of 5.16 Å, with its saddle at 1.05 eV; one from form B to form B, in which 2 atoms move, but not in step, by 3.60 and 3.21 Å, at 1.96 eV. Of 35 candidate hops, 2 were followed to a saddle. The search dropped 1 of the 35 beforehand, for lying over about 5 eV halfway or for sliding to another resting place. As the potential relaxes them, without DFT, the hops that it followed to a saddle cross the crystal along ⟨101⟩ at 1.05 eV, which is at best an upper limit. That figure doesn't count as a value. Halfway along, and roughly relaxed by the potential in the smaller cell, 2 hops whose saddles weren't reached lie at 0.20 eV (though its saddle is probably over 0.31) and 0.33 eV. The search broke down there, so that is no result. The search was then repeated with PET-OMat as the potential. As the potential relaxes them, without DFT, the hops that it followed to a saddle cross the crystal along a at 1.18 eV, which is at best an upper limit. That figure doesn't count as a value. Halfway along, and roughly relaxed by the potential in the smaller cell, one hop whose saddle wasn't reached lies at 0.30 eV (though its saddle is probably over 0.62). The search broke down there, so that is no result. Every barrier, place, length and energy here, but the perfect crystal's, comes from structures that the learned potential relaxed and DFT didn't. Fixed settings of the search for hops, unless a run says otherwise: BFGS relaxes the defect's forms to 0.015 eV/Å or for 150 steps, whichever comes first. Each hop is first relaxed halfway along, in up to 5 of the roomiest ways past the atoms in between. Only hops that may bear on a barrier, and a few more, get a band, by one of those ways. Another way gets one only if its middle lies below that band's top, so a lower way can be missed. A band starts with 5 to 9 images between its ends, and has springs of 1 eV/Å² and the improved tangent. FIRE moves it to 0.3 eV/Å or for 25 steps, and then, with its top image climbing and looser limits for the others, to 0.04 eV/Å or for 80 steps. A band that passes a resting place is split there. A top image that hasn't settled is then moved on its own, by BFGS. A hop is given up if its ends relax to other places, if over 0.12 eV/Å is left on its top image, or if an atom jumps over 2.2 Å between images. In a larger cell BFGS relaxes each form and saddle to 0.01 eV/Å or for 110 steps, with a saddle kept from moving along its unstable mode, or along its band if none is found. It counts as lost there if its fastest atom's distance to one of its 4 nearest neighbours changes by over 0.3 Å. Any band still running 120 minutes into the search is stopped, and so is any relaxation at 180 minutes. Fixed settings of the denser bands in PET-MAD: up to 12 hops that still have no saddle, and may decide the easiest path or the barrier that was asked for, get such bands from two starts, and keep the lower. Those have 7 to 35 images between their ends, whatever number the run has set, and springs of 5 eV/Å². FIRE moves them whole for up to 250 steps, and only then do their top images climb, by BFGS. They are given up 220 minutes into the search, and in this potential the search's other two limits on time are 180 minutes longer than usual. Within one search, any second potential only recalculates the energies, with no atom moved, and its figures aren't given here.", "The remaining notes are on the crystal's structure and ground state.", "Without spin–orbit coupling, a wide gap in r²SCAN of an oxide of Bi is typically within about 10% of the measured edge of absorption."]}, "run_times": {"this_calculation": ["The learned potential PET-MAD, relaxations and nudged elastic bands for an interstitial's hops, then single points of the smaller cell in PET-OMat (89 atoms, at least 2 paths, minima and saddles relaxed again with 265 atoms): 4.1 h on 16 vCPUs (AMD EPYC).", "The learned potential PET-OMat, relaxations and nudged elastic bands for an interstitial's hops, then single points of the smaller cell in PET-MAD (89 atoms, at least 2 paths, minima and saddles relaxed again with 265 atoms): 2.2 h on 16 vCPUs (AMD EPYC).", "Together these used 101 vCPU-hours."]}}